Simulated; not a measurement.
{"formula": "Nb2Au", "space_group": "P4/nmm", "property": "plasma frequency and Fermi velocity", "method": {"name": "r²SCAN", "program": "The DFT code and BoltzTraP2 26.3.1", "known_error": "In our tests on 28 metals, its plasma frequencies missed the measured ones by 13% in the median and were mostly too high, most of all in the magnets Fe and FeSn, at 1.7 and 2.6 times the measured."}, "notes": ["BoltzTraP2 interpolated the bands from 192 irreducible k-points. The sums over the Fermi surface are at 300 K, without spin–orbit coupling. The plasma frequency is Drude's, unscreened. All electrons are taken to have one mean free path λ, which isn't calculated. Correlations that make electrons heavier are left out."], "values": {"plasma_frequency_eV": 4.53, "rms_fermi_velocity_1e5_m_per_s": 4.32, "resistivity_times_mean_free_path_1e-16_ohm_m2": 11.4, "lowest_plasma_frequency_eV": 4.51, "highest_plasma_frequency_eV": 4.57, "resistivity_times_mean_free_path_along_best_axis_1e-16_ohm_m2": 10.8, "resistivity_times_mean_free_path_along_worst_axis_1e-16_ohm_m2": 12.8}, "structure": {"origin_choice": 2, "cell": {"a": 3.375, "c": 9.38}, "sites": [["Nb", "2c", 0.25, 0.25, 0.0845], ["Nb", "2c", 0.25, 0.25, 0.7434], ["Au", "2c", 0.25, 0.25, 0.4159]], "relaxed_in": "r²SCAN", "starting_structure": "a calculated one, made by putting other elements into a structure from the Materials Project or the Crystallography Open Database and relaxing it with the learned potential PET-OMat"}, "ground_state": {"method": "r²SCAN", "program": "dft", "energy_above_hull_meV_per_atom": 31, "magnetic_order": "none"}, "notes_on_the_results": {"notes": ["The plasma frequency is 4.51 eV in the ab plane and 4.57 along c, with a root mean square of 4.53. On their own k-mesh, these sums have 0.75 states per eV and atom at the Fermi level.", "The resistivity times λ is 10.8 × 10⁻¹⁶ Ω m² in the ab plane and 12.8 along c, with a harmonic mean of 11.4.", "The remaining notes are on the crystal's structure and ground state.", "Another structure of this formula, one from Alexandria in space group Fmmm, lies 22 meV per atom below the crystal."]}, "run_times": {"this_property": ["r²SCAN single point with band energies, 3 runs (6 atoms, 384 k-points): from 7 s (bands at 84 k-points) to 16 s (bands at 192 k-points) on 4 vCPUs (AMD EPYC), summing to 36 s.", "BoltzTraP2, band interpolation and Boltzmann transport, 2 runs (6 atoms, 7 bands): 6 s (84 irreducible k-points) and 6 s (192 irreducible k-points) on 4 vCPUs (AMD EPYC).", "Together these used 3.2 vCPU-minutes."]}}